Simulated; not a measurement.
{"formula": "ScTiSbO6", "space_group": "P-31c", "property": "point defect", "of": {"defect": "Ti on Sc's site"}, "method": {"name": "r²SCAN supercell at one k-point, searched from several starting structures in PBEsol, corrected for its size, and set against HSE06's band edges", "program": "VASP 6.6.1, with our DFT code for the band edges and the permittivity, and pydefect 0.10.1 for the correction"}, "notes": ["Charges from +1 to −1 were calculated, in a supercell of 72 atoms whose images lie 10.2 Å apart. There, at one mean-value k-point, away from Γ, VASP relaxed eleven defect structures with PBEsol, and then, with r²SCAN, the best at each charge that the defect held. A relaxation stops, often at its first step in the second functional, once it is predicted to gain under 4 meV more in the first or 8 meV in the second, and that gain is counted. One that runs out of steps may have up to 50 meV left. The size correction (after Kumagai and Oba) uses a static permittivity of 27 to 28 by axis.", "Where Ti has a partly filled d or f shell, its levels are less sure, since r²SCAN misplaces such a shell.", "The remaining notes are on the crystal's structure and ground state.", "In a wide-gap oxide of Ti, V, Nb, Ta, Mo or W, the gap in r²SCAN is typically 0 to 15% below the measured edge of absorption, by our tests."], "caution": "Some of these results are doubtful; see the notes after them.", "values": {"host_band_gap_eV": 4.44, "stable_charges": [1, 0, -1], "transition_levels": [{"charges": "+1/0", "above_valence_band_eV": 3.48, "below_conduction_band_eV": 0.95}, {"charges": "0/-1", "above_valence_band_eV": 3.93, "below_conduction_band_eV": 0.51}], "formation_energy_with_fermi_level_at_valence_band_top_eV": {"+1": -2.05, "0": 1.43, "-1": 5.36}, "formation_energy_with_fermi_level_in_mid_gap_eV": 0.17, "growth_for_these_energies": {"favours_the_defect": "most", "chemical_potentials_from_elements_at_0_K_eV": {"Ti": -6.05, "Sc": -6.91}, "in_equilibrium_with": ["the phases into which the crystal would decompose, in its place", "solid TiO₂ from the Materials Project", "solid ScSbO₄ from OQMD", "solid SbO₂ from the Materials Project"]}, "opposite_growth": {"chemical_potentials_from_elements_at_0_K_eV": {"Ti": -7.78, "Sc": -8.03}, "in_equilibrium_with": ["the phases into which the crystal would decompose, in its place", "O₂ gas at 1000 K and 1 bar", "solid TiO₂ from the Materials Project", "solid ScSbO₄ from OQMD", "solid Sc₁₁Sb₃O₂₄ (structure by analogy)"], "adds_to_formation_energy_eV": 0.61}, "unpaired_electrons": {"+1": 0, "0": 1, "-1": 2}, "capture_of_a_carrier": {"charge_before": 0, "captures": "hole", "zero_phonon_line_eV": 3.48, "relaxation_energy_eV": 0.72, "mean_phonon_energy_meV": 80, "huang_rhys_factor": 9.0, "classical_barrier_to_nonradiative_capture_eV": 2.67, "emission_peak_if_radiative_eV": 2.77, "emission_width_at_300_K_eV": 0.59}}, "structure": {"cell": {"a": 5.103, "c": 9.12}, "sites": [["Sc", "2b", 0, 0, 0], ["Ti", "2c", "1/3", "2/3", 0.25], ["Sb", "2d", "2/3", "1/3", 0.25], ["O", "12i", 0.0025, 0.3497, 0.1334]], "relaxed_in": "r²SCAN", "starting_structure": "a calculated one from the Alexandria database"}, "ground_state": {"method": "r²SCAN", "program": "our DFT code", "energy_above_hull_meV_per_atom": 58, "magnetic_order": "none"}, "notes_on_the_results": {"notes": ["Aligned by the mean electrostatic potential, HSE06's valence-band top lies 0.73 eV below r²SCAN's, and its conduction-band bottom 0.53 eV above r²SCAN's, whose gap is 3.17 eV with the supercell's settings. These values leave out spin–orbit coupling, which hardly changes the ground state's gap. Unless it is said below, a deep level stays put while those edges move, so its depth changes by that edge's shift.", "At a charge of +1, it has 6 O at 2.01 to 2.07 Å, where Sc had 6 O at 2.15 Å. At a charge of 0, with one unpaired electron and 75% of the atoms' spin on one Ti, it has 6 O at 2.08 to 2.13 Å, where Sc had 6 O at 2.15 Å. At a charge of −1, with two unpaired electrons and 39% of the atoms' spin on one Ti, it has 6 O at 2.08 Å, where Sc had 6 O at 2.15 Å.", "These energies put the crystal 58 meV per atom above its competing phases of other formulas, so it is taken as level with them, which narrows the chemical potentials' range or fixes them.", "At a charge of 0 the defect can capture a hole from the valence-band top, which frees 3.48 eV. The atoms then move, by 1.0 amu^½ Å in mass-weighted distance, and give 0.72 eV to phonons, so the emission peaks at 2.77 eV. Of that relaxation, 0.33 eV is the correction for the cell's size, mostly for the ions' polarisation beyond it. The motion and its forces are only those within the cell. By the forces that set off that motion, the phonons' mean energy is 80 meV, and so the Huang–Rhys factor is 9.0. That makes the band 0.56 eV wide at half its height in the cold, and 0.59 eV at 300 K. The two states' parabolas cross 2.7 eV up, which is the classical barrier to capture without light. Any error in HSE06's gap passes into these energies. Stiff modes rule the phonons' mean energy, so the Huang–Rhys factor is a lower bound. The hole is taken from its band's edge, though by this method it first traps itself in this crystal, by 0.67 eV, which would lower the zero-phonon line by as much. In our tests in GaN, this method's emission peaks were 0.15 to 0.9 eV too low.", "O₂ is taken as no richer than at 1000 K and 1 bar, and all else is at 0 K. With the Fermi level less than 2.05 eV above the valence-band top its energy is below zero, so it would form until it had pushed the Fermi level back. No growth is in equilibrium with so unstable a crystal. Its own atoms' chemical potentials are on average 0.06 eV higher than those that are used, and one element's may be many times that, which would shift the formation energies, but not the levels.", "The level (0/−1) lies inside r²SCAN's own conduction band, and would leave the gap if it moved with that edge to HSE06's. By this method, the last electron at a charge of −1 is bound hardly more deeply, if at all, than one that traps itself in the perfect crystal, which gains 0.42 eV with its self-interaction avoided. So it may belong or pass to the host, and that charge may not be stable. Each charge's spin was chosen at a k-point that splits degenerate levels, and in PBEsol unless another came close there, so a higher one may be the true one. Only the nearest neighbours are listed, so longer bonds may be left out. In such a compound of Ti, HSE06's gap may be too wide as well as too narrow, and the levels' depths err with it. The edges' error also passes into the formation energies of charged states, and of those with a shallow or localised carrier."], "on_the_method": {"known_error": "This sort of defect wasn't checked systematically, but donors' levels deeper than 0.1 eV were 0.4 eV from measured ones on average, and anion vacancies' 0.6 eV; formation energies were 0.5 eV off for Schottky and Frenkel pairs, nearly all in halides, and a like calculation of neutral oxygen vacancies was 0.8 eV off."}}, "run_times": {"this_property": ["Our DFT code, r²SCAN single point (18 atoms, 48 k-points): 11 s on 4 vCPUs (Intel Xeon).", "Our DFT code, HSE06 single point with band energies (18 atoms, 32 k-points, bands at 1 k-point): 31 s on 16 vCPUs (Intel Xeon).", "Our DFT code, r²SCAN single point with band energies (18 atoms, 144 k-points, bands at 4 k-points): 23 s on 4 vCPUs (Intel Xeon).", "Our DFT code, r²SCAN DFPT Γ-point phonons, permittivity and Born charges with their ground state (18 atoms, 48 k-points, further k-points of its own for the field's response): 26 s on 16 vCPUs (AMD EPYC).", "pydefect, finite-size charge corrections, 13 runs: 1 to 2 s each on 4 vCPUs (AMD EPYC), summing to 24 s.", "Its runs, timed or not, include those on the perfect crystal, and any on an element, but not those behind its hull of competing phases."]}}